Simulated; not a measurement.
{"formula": "Mn6OF11", "space_group": "Cm", "property": "Bader charges", "method": {"name": "r²SCAN+U (U = 1.7 eV on Mn), with Bader's analysis of the density", "program": "our DFT code", "known_error": "In our tests on over 100 crystals, our DFT code's and VASP's mean charges of an element differed by 0.01 e in the median, and by about 0.3 e at most, in perchlorates, where our DFT code's match a calculation with all the electrons."}, "notes": ["Sites are numbered by element in the order of the structure's list, and are given only where an element's atoms differ by 0.05 e or more.", "A Bader charge is not an oxidation state: in a salt it's usually smaller, and in an alloy it also counts how the atoms share the space.", "Our own script averages the atoms' charges, and gives any maximum of the density on a bond between two like atoms of a non-metal or metalloid to those atoms.", "The remaining notes are on the crystal's structure and ground state.", "In our tests on five chlorides and bromides, the gap in r²SCAN with a U was up to 1.5 eV too narrow. We have tested no fluoride, whose gap may be several eV too narrow.", "r²SCAN+U can choose the wrong magnetic order, or give one to a crystal that really has none."], "structure": {"cell": {"a": 9.39, "b": 6.897, "c": 7.513, "beta": 109.56}, "sites": [["Mn", "2a", 0, 0, 0], ["Mn", "2a", 0.0031, 0, 0.469], ["Mn", "2a", 0.3152, 0, 0.323], ["Mn", "2a", 0.3309, 0, 0.8152], ["Mn", "2a", 0.6614, 0, 0.1443], ["Mn", "2a", 0.669, 0, 0.6349], ["O", "2a", 0.0909, 0, 0.288], ["F", "2a", 0.2311, 0, 0.0215], ["F", "2a", 0.438, 0, 0.6157], ["F", "2a", 0.5509, 0, 0.3421], ["F", "2a", 0.7628, 0, 0.9338], ["F", "2a", 0.908, 0, 0.6724], ["F", "4b", 0.1621, 0.1929, 0.6383], ["F", "4b", 0.3328, 0.3098, 0.3214], ["F", "4b", 0.498, 0.1979, 0.9751]], "relaxed_in": "r²SCAN+U (U = 1.7 eV on Mn)", "starting_structure": "a calculated one from the Alexandria database"}, "values": {"mean_charges_e": {"Mn": 1.7, "O": -1.2, "F": -0.82}, "charges_of_unlike_sites_e": {"Mn1": 1.67, "Mn2": 1.9, "Mn3": 1.67, "Mn4": 1.66, "Mn5": 1.66, "Mn6": 1.67}, "mean_basin_volumes_Å3": {"Mn": 9.8, "O": 15.0, "F": 14.2}}, "ground_state": {"method": "r²SCAN+U", "program": "our DFT code", "energy_above_hull_meV_per_atom": 28, "magnetic_order": "ferrimagnetic"}, "notes_on_the_results": {"notes": ["The remaining notes are on the crystal's structure and ground state.", "Another structure of this formula, one from the Materials Project in space group P-1, lies 17 meV per atom below the crystal."]}, "run_times": {"this_property": ["Our DFT code, r²SCAN+U single point with Bader charges (18 atoms, 192 k-points, spin-polarised): 79 s on 16 vCPUs (AMD EPYC)."]}}